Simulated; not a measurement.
{"formula": "BaSeF6", "space_group": "R-3m", "property": "large polarons", "method": {"name": "r²SCAN, by Fröhlich's model and Feynman's solution of it, from the band masses, the Born charges and the vibrations at Γ", "program": "dft", "known_error": "In our tests on six simple semiconductors and halides, the electrons' coupling lay within 20% of the value that follows from measurements in five (listed by Devreese, arXiv:cond-mat/0004497) and was half of it in CuCl (whose measured phonon we took from memory), and holes, edges of d or f bands and compounds of Pb, Bi or Po weren't tested."}, "notes": ["Spin–orbit coupling is left out. Where an edge is made of the levels of Se, other than s levels, it can change that carrier's mass severalfold, and the other values change with the mass.", "Masses are in electron masses, at the polar phonons' energy from each band edge, and α is the Fröhlich coupling. The model leaves out short-range forces, which can trap a carrier whatever its α.", "Here k is in the reciprocal vectors of the cell that is given.", "The remaining notes are on the crystal's structure and ground state.", "The gap of a halide in r²SCAN is typically 25 to 35% too narrow, by our tests."], "caution": "Some of these results are doubtful; see the notes after them.", "values": {"electron_frohlich_coupling": null, "electron_polaron_binding_meV": null, "electron_polaron_mass_m_e": null, "hole_frohlich_coupling": null, "hole_polaron_binding_meV": null, "hole_polaron_mass_m_e": null, "mean_longitudinal_polar_phonon_meV": null}, "structure": {"cell": {"a": 5.311, "c": 15.208}, "sites": [["Ba", "3a", 0, 0, 0], ["Se", "3b", 0, 0, 0.5], ["F", "18h", 0.1667, 0.8333, 0.4225]], "relaxed_in": "r²SCAN", "starting_structure": "a calculated one from the Alexandria database"}, "ground_state": {"method": "r²SCAN", "program": "dft", "energy_above_hull_meV_per_atom": 139, "magnetic_order": "none"}, "notes_on_the_results": {"notes": ["A vibration at Γ is imaginary, at 159i cm⁻¹, so the crystal would distort. That vibration's kinetic energy is 98% F.", "ε∞ is 2.59. What follows is for the undistorted crystal, and leaves out any vibration that stays imaginary with the long wave's own field. By the others, 1/ε∞ − 1/ε₀, as a mean over directions, is 0.377. The longitudinal polar modes that screen most lie between 14 and 68 meV. One mean stands for them only roughly. Of all this, only ε∞ counts as a value.", "Electrons, at the zone-boundary point k = (0.5, 0, 0.5): the conductivity mass is 1.4, and α uses ⟨√m⟩² = 1.5. Summed over the polar modes, α is 9.93, and with a mean phonon of 33 meV the length √(ħ/2mω) is 8.9 Å. The polaron is bound by 437 meV, and its mass is 230. By direction and band, the masses run from about 1.1 to 3.3 or more, so one mass stands for them only roughly. The polaron's binding and mass are unsure, since so strongly coupled a carrier may well trap itself and hop, which a large polaron's model doesn't describe. None of these numbers for the electrons counts as a value, since the crystal would distort.", "Holes, at a point near k = (0.35, 0.35, 0): the conductivity mass is 3.6, and α uses ⟨√m⟩² = 5.1. Summed over the polar modes, α is 18.25, and with a mean phonon of 33 meV the length √(ħ/2mω) is 4.8 Å. The polaron is bound by 1270 meV, and its mass is 26000. With the band's anisotropy, the coupling is taken to add to the polaron's mass as α = 25.02 would in a round band. By direction and band, the masses run from about 2.3 to 67 or more, so one mass stands for them only roughly. The polaron's binding and mass are unsure, since so strongly coupled a carrier may well trap itself and hop, which a large polaron's model doesn't describe. None of these numbers for the holes counts as a value, since the crystal would distort.", "The remaining notes are on the crystal's structure and ground state.", "Another structure of this formula, one from Alexandria in space group R-3m too but with its atoms arranged differently, lies 95 meV per atom below the crystal."]}, "run_times": {"this_property": ["r²SCAN DFPT Γ-point phonons, permittivity and Born charges with their ground state (8 atoms, 108 k-points, further k-points of its own for the field's response): 11 s on 16 vCPUs (Intel Xeon).", "r²SCAN single point with band energies, 3 runs (8 atoms, 108 k-points): from 5 s (bands at 1 k-point) to 16 s (bands at 98 k-points) on 4 vCPUs (Intel Xeon), summing to 31 s.", "Together these used 5.0 vCPU-minutes."]}}